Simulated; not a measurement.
{"formula": "CaTi2Rh2", "space_group": "I4/mmm", "property": "relaxed structure and formation energy", "method": {"name": "r²SCAN", "program": "dft", "known_error": "On alloys and other crystals with few anions or none in our tests, it missed measured formation enthalpies by 0.05 eV per atom and volumes by 1.5% on average. Its competing phases and elements may have used any of our builds. Put on one zero, their energies agreed within 0.13 meV per atom in nine of ten, but about one magnetic run in fifty ended in another state."}, "notes": ["A learned potential took the relaxation's first steps, and DFT finished it. No distortion of lower symmetry was looked for, except any that an order of spins or orbitals brings, so the crystal may be unstable against one.", "The hull is built from a list of measured and predicted phases of these elements, in the same method. Most of those were relaxed by a learned potential and then loosely by DFT, which in a few left the potential's cell as it was.", "In our tests the cohesive energies of 22 transition metals missed by 0.4 eV per atom on average, and a compound carries its elements' errors in proportion.", "The states at the Fermi level are averaged over about 0.1 eV.", "The formation energy is relative to fcc Ca, ω-Ti (lower in r²SCAN than its usual form) and fcc Rh.", "Our list of phases has no other structure of this formula, so none was compared."], "values": {"formation_energy_eV_per_atom": -0.607, "energy_above_hull_meV_per_atom": 45, "cohesive_energy_eV_per_atom": 5.07, "band_gap_eV": 0.0, "states_at_fermi_level_per_eV_per_atom": 0.86, "unenhanced_sommerfeld_coefficient_mJ_per_K2_per_mol_of_atoms": 2.02, "density_g_per_cm3": 5.88, "volume_Å3_per_atom": 19.3, "magnetic_order": "none", "dimensions_of_bonding": 3, "is_polar": false, "nearest_neighbours_Å": {"Ti–Rh": 2.52, "Ca–Rh": 3.26}, "neighbours": {"Ca": "8 Rh at 3.26 Å and 8 Ti at 3.44 Å", "Ti": "4 Rh at 2.52 Å, 4 Ti at 2.97 Å and 4 Ca at 3.44 Å [distorted cuboctahedron]", "Rh": "4 Ti at 2.52 Å, 1 Rh at 2.67 Å and 4 Ca at 3.26 Å"}, "lowest_mixture_of_other_formulas": [{"formula": "TiRh", "space_group": "Cmcm", "share_of_atoms": 0.64, "formation_energy_eV_per_atom": -0.814, "structure_is_by_analogy": true}, {"formula": "Ca5Rh", "space_group": "Pnma", "share_of_atoms": 0.24, "formation_energy_eV_per_atom": -0.215, "structure_is_from": "the Materials Project"}, {"formula": "Ti2Rh", "space_group": "I4/mmm", "share_of_atoms": 0.12, "formation_energy_eV_per_atom": -0.667, "structure_is_from": "the Materials Project"}], "energy_above_that_mixture_meV_per_atom": 45}, "structure": {"cell": {"a": 4.205, "c": 10.91}, "sites": [["Ca", "2a", 0, 0, 0], ["Ti", "4d", 0, 0.5, 0.25], ["Rh", "4e", 0, 0, 0.3778]], "relaxed_in": "r²SCAN", "before_relaxation": {"source": "a calculated one from the Alexandria database", "space_group": "I4/mmm", "cell": {"a": 4.214, "c": 11.034}, "sites": [["Ca", "2a", 0, 0, 0], ["Ti", "4d", 0, 0.5, 0.25], ["Rh", "4e", 0, 0, 0.3779]]}}, "notes_on_the_results": {"notes": ["No lower state came from starting with parallel or opposed spins."]}, "run_times": {"relaxation_and_ground_state": ["The learned potential PET-MAD, first guess at the structure, which DFT may not use (5 atoms): 16 s on 4 vCPUs (AMD EPYC).", "r²SCAN single point, 17 runs: from 5 s (5 atoms, 400 k-points, light settings) to 24 s (10 atoms, 200 k-points, spin-polarised, light settings) on 4 vCPUs, summing to 3.3 min.", "r²SCAN relaxation (5 atoms, 400 k-points, 5 steps): 9 s on 4 vCPUs (AMD EPYC).", "r²SCAN single point with band energies (5 atoms, 512 k-points, bands at 187 k-points): 17 s on 4 vCPUs (Intel Xeon).", "Together these used 16 vCPU-minutes."]}}